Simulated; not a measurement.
{"formula": "BaCuZn", "space_group": "P6_3/mmc", "property": "Bader charges", "method": {"name": "r²SCAN, with Bader's analysis of the density", "program": "our DFT code", "known_error": "In our tests on over 100 crystals, our DFT code's and VASP's mean charges of an element differed by 0.01 e in the median, and by about 0.3 e at most, in perchlorates, where our DFT code's match a calculation with all the electrons."}, "notes": ["A Bader charge is not an oxidation state: in a salt it's usually smaller, and in an alloy it also counts how the atoms share the space.", "Our own script averages the atoms' charges, and gives any maximum of the density on a bond between two like atoms of a non-metal or metalloid to those atoms.", "Electrons between the atoms, as in an electride, count as an atom's unless the density has a maximum there."], "values": {"mean_charges_e": {"Ba": 1.15, "Cu": -0.71, "Zn": -0.44}, "mean_basin_volumes_Å3": {"Ba": 29.2, "Cu": 25.1, "Zn": 24.8}}, "structure": {"cell": {"a": 4.467, "c": 9.149}, "sites": [["Ba", "2a", 0, 0, 0], ["Cu", "2c", "1/3", "2/3", 0.25], ["Zn", "2d", "1/3", "2/3", 0.75]], "relaxed_in": "r²SCAN", "starting_structure": "a calculated one from the Alexandria database"}, "ground_state": {"method": "r²SCAN", "program": "our DFT code", "energy_above_hull_meV_per_atom": 55, "magnetic_order": "none"}, "run_times": {"this_property": ["Our DFT code, r²SCAN single point with Bader charges (6 atoms, 726 k-points): 12 s on 4 vCPUs (AMD EPYC)."]}}